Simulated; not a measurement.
{"formula": "K4CaBr6", "space_group": "R-3c", "property": "spin–orbit splittings at the band edges", "method": {"name": "r²SCAN with spin–orbit coupling", "program": "dft", "known_error": "In our tests on 11 semiconductors with no atom heavier than tellurium, r²SCAN's split-off energies were typically 5% under the measured ones (in Carrier and Wei, arXiv:cond-mat/0403409), while its gaps are usually too narrow, and its spin splittings have had only one test against measurement (Sakano et al., arXiv:1205.3005)."}, "notes": ["The bands, and so the gap, were made self-consistent with spin–orbit coupling, with no atom moved.", "The crystal has an inversion, which with time reversal keeps every level twofold, so no band's spins are split.", "The remaining notes are on the crystal's structure and ground state.", "The gap of a halide in r²SCAN+rVV10 is typically 25 to 35% too narrow, by our tests."], "structure": {"cell": {"a": 12.746, "c": 15.639}, "sites": [["K", "6a", 0, 0, 0.25], ["K", "18e", 0.3791, 0, 0.25], ["Ca", "6b", 0, 0, 0], ["Br", "36f", 0.033, 0.1972, 0.3936]], "relaxed_in": "r²SCAN+rVV10", "starting_structure": "a calculated one from the Alexandria database"}, "values": {"r²SCAN_gap_without_the_coupling_eV": 5.09, "r²SCAN_gap_with_the_coupling_eV": 4.97, "valence_top_at": "Γ", "conduction_bottom_at": "Γ", "valence_spin_splitting_meV": 0, "valence_spin_splitting_coefficient_α_eV_Å": 0, "conduction_spin_splitting_meV": 0, "conduction_spin_splitting_coefficient_α_eV_Å": 0}, "ground_state": {"method": "r²SCAN+rVV10", "program": "dft", "energy_above_hull_meV_per_atom": 8, "magnetic_order": "none"}, "notes_on_the_results": {"notes": ["Without the coupling, neither edge is a threefold level that lies clear of the other bands, so no split-off energy is given."]}, "run_times": {"this_property": ["r²SCAN single point, 2 runs (22 atoms): 20 s (54 k-points) and 23 s (3×3×3 k-mesh) on 4 vCPUs (Intel Xeon).", "r²SCAN single point with band energies, 3 runs (22 atoms, 3×3×3 k-mesh): from 8 s (bands at 22 k-points) to 15 s (bands at 28 k-points) on 16 vCPUs, summing to 31 s.", "r²SCAN+SOC single point with band energies (22 atoms, 3×3×3 k-mesh, with a search for the band edges over many further k-points): 25 s on 16 vCPUs (Intel Xeon).", "Together these used 18 vCPU-minutes."]}}